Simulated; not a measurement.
{"material": "Pt₃Sn(111) on Ta₂C(01−11) (anti-CdI₂ structure)", "family": "metal films on ceramics with which they would react", "design": {"metal": "Pt3Sn(111)", "substrate": "Ta2C(01-11)"}, "interface": "Pt₃Sn(111) on Ta₂C(01−11) (anti-CdI₂ structure)", "metal_structure": "L1₂", "model": "A clean film on a clean face, at 0 K. It is strained to a common cell with at least six of its atoms to a layer, and never to a smaller one or a multiple of that, even where the two lattices match, so it usually meets the face at many different sites. The work of adhesion is the work to part them, or twice the metal's surface energy if that is less. The contact angle follows from it by the Young–Dupré equation.", "method": "r²SCAN+rVV10 with PAW at 450 eV, in the DFT code. The learned potential PET-MAD searched for the face's reconstruction and the film's placing, and DFT relaxed the lowest that it found, with the ceramic's lower half held and the film's outer layers rigid. There is no dipole correction. Each material's crystal and surface energy, and an insulator's band edges, were calculated once beforehand, and aren't among this design's timed runs.", "check_against_measurements": {"summary": "This method failed its check. On 45 pairs that would react, changes in the work of adhesion were 1.3 J/m² from those of liquid drops, mostly read at second hand, where 0.45 was allowed and predicting none gives 0.94. Under half of the large changes had the right sign. The drops' works were divided by 0.78, for temperature. A real drop lies on the products of its reaction, while this film lies on the unreacted crystal. The angle was not scored, and the height and any barrier are unchecked.", "properties": {}}, "warnings": ["The film is perfectly ordered, and none of its elements is let gather at a face. Its contact angle is only formal."], "caution": "Some of these results are doubtful; see the notes after them.", "work_of_adhesion_J_per_m2": 3.42, "work_to_part_J_per_m2": 3.74, "work_to_part_before_sides_relax_J_per_m2": 4.68, "work_to_part_by_PET_MAD_J_per_m2": 3.15, "given_back_as_sides_relax_J_per_m2": {"film": 0.68, "ceramic": 0.27}, "contact_angle_degrees": 0, "metal_surface_energy_J_per_m2": 1.71, "ceramic_surface_energy_mean_of_both_faces_J_per_m2": 3.0, "first_layer_above_highest_ceramic_atom_angstrom": 2.12, "first_layer_to_nearest_ceramic_atom": {"Pt–Ta": {"least_angstrom": 2.56, "mean_angstrom": 2.74, "film_atoms": 9, "film_atoms_near_the_least": 8, "near_means_within_angstrom": 0.35}, "Pt–C": {"least_angstrom": 2.14, "mean_angstrom": 2.96, "film_atoms": 9, "film_atoms_near_the_least": 3, "near_means_within_angstrom": 0.35}, "Sn–Ta": {"least_angstrom": 2.79, "mean_angstrom": 2.9, "film_atoms": 3, "film_atoms_near_the_least": 3, "near_means_within_angstrom": 0.35}, "Sn–C": {"least_angstrom": 2.88, "mean_angstrom": 3.29, "film_atoms": 3, "film_atoms_near_the_least": 2, "near_means_within_angstrom": 0.35}}, "in_the_top_angstrom_of_a_cell_of_the_bare_face": "1 C and 2 Ta", "area_angstrom2": 87.1, "film_principal_strains": [0.064, -0.0195], "angle_as_laid_between_film_shortest_in_plane_bond_and_face_shortest_repeat_degrees": 18.2, "k_mesh": [4, 2, 1], "crystals": ["Ta₂C is indexed in P-3m1, with a = 3.103 Å, c = 4.933 Å, as DFT relaxed it. It started from the Crystallography Open Database's entry 8101059, which PET-MAD relaxed first.", "Pt₃Sn is indexed in Pm-3m, with a = 4.010 Å, as DFT relaxed it. It started from the Crystallography Open Database's entry 1523555, which PET-MAD relaxed first."], "structure_relaxed_by_PET_MAD": {"cell_angstrom": [[1.551, 5.617, 0.0], [-13.963, 5.617, 0.0], [0.0, 0.0, 27.642]], "elements": ["Ta", "Ta", "Ta", "Ta", "Ta", "C", "C", "C", "C", "C", "Ta", "Ta", "Ta", "Ta", "Ta", "Ta", "Ta", "Ta", "Ta", "Ta", "C", "C", "C", "C", "C", "Ta", "Ta", "Ta", "Ta", "Ta", "Ta", "Ta", "Ta", "Ta", "Ta", "C", "C", "C", "C", "C", "Ta", "Ta", "Ta", "Ta", "Ta", "Ta", "Ta", "Ta", "Ta", "Ta", "C", "C", "C", "C", "C", "Ta", "Ta", "Ta", "Ta", "Ta", "Pt", "Pt", "Pt", "Pt", "Pt", "Pt", "Pt", "Pt", "Pt", "Sn", "Sn", "Sn", "Pt", "Pt", "Pt", "Pt", "Pt", "Pt", "Pt", "Pt", "Pt", "Sn", "Sn", "Sn", "Pt", "Pt", "Pt", "Pt", "Pt", "Pt", "Pt", "Pt", "Pt", "Sn", "Sn", "Sn", "Pt", "Pt", "Pt", "Pt", "Pt", "Pt", "Pt", "Pt", "Pt", "Sn", "Sn", "Sn"], "positions_angstrom": [[-9.308, 6.671, 5.564], [-6.205, 6.671, 5.564], [-3.102, 6.671, 5.564], [-12.411, 6.671, 5.564], [-1.551, 1.054, 5.564], [-10.86, 8.163, 5.5], [-7.757, 8.163, 5.5], [-6.205, 2.546, 5.5], [0.0, 2.546, 5.5], [-3.103, 2.546, 5.5], [-9.308, 9.642, 5.847], [-7.757, 4.025, 5.847], [-4.654, 4.025, 5.847], [-12.411, 9.642, 5.847], [-1.551, 4.025, 5.847], [-10.86, 7.942, 7.819], [-7.757, 7.942, 7.819], [-4.654, 7.942, 7.819], [-0.0, 2.325, 7.819], [-3.103, 2.325, 7.819], [-9.308, 9.474, 7.987], [-7.757, 3.856, 7.987], [-4.654, 3.856, 7.987], [-12.411, 9.474, 7.987], [-1.551, 3.856, 7.987], [-12.411, 5.385, 8.174], [-9.308, 5.385, 8.174], [-6.206, 5.385, 8.174], [0.0, 5.385, 8.174], [-3.103, 5.385, 8.174], [-9.312, 9.247, 10.186], [-7.761, 3.619, 10.182], [-4.666, 3.612, 10.19], [-12.412, 9.265, 10.195], [-1.541, 3.629, 10.192], [-12.398, 5.175, 10.37], [-9.307, 5.158, 10.382], [-6.215, 5.145, 10.393], [-0.002, 5.156, 10.397], [-3.115, 5.133, 10.394], [-10.844, 6.694, 10.501], [-7.76, 6.681, 10.508], [-4.671, 6.664, 10.509], [-0.007, 1.072, 10.492], [-1.56, 6.656, 10.511], [-10.854, 10.675, 12.547], [-9.303, 4.991, 12.54], [-6.237, 4.969, 12.593], [0.044, 5.046, 12.662], [-3.126, 4.935, 12.564], [-10.848, 6.549, 12.722], [-7.762, 6.492, 12.735], [-4.676, 6.445, 12.688], [0.041, 0.955, 12.652], [-1.595, 6.436, 12.678], [-9.279, 7.971, 12.965], [-6.201, 7.971, 12.864], [-4.676, 2.289, 12.895], [-12.397, 8.039, 12.852], [-1.591, 2.302, 12.885], [-14.513, 9.275, 14.971], [-9.247, 11.079, 14.851], [-18.408, 14.794, 14.892], [-15.61, 14.394, 14.973], [-11.891, 10.027, 14.932], [-21.669, 12.083, 14.976], [-13.793, 12.096, 15.381], [-9.859, 8.29, 15.452], [-17.355, 17.511, 14.834], [-16.384, 11.429, 15.396], [-11.093, 12.959, 15.558], [-21.096, 14.95, 15.28], [-15.588, 12.665, 17.583], [-11.484, 8.758, 17.613], [-19.664, 16.183, 17.387], [-18.435, 11.58, 17.51], [-12.739, 13.486, 17.6], [-8.538, 9.759, 17.5], [-16.314, 9.77, 17.532], [-10.664, 11.472, 17.612], [-20.522, 13.352, 17.414], [-17.62, 14.418, 17.51], [-13.504, 10.593, 17.58], [-9.285, 6.8, 17.55], [-16.44, 15.573, 19.828], [-12.303, 11.828, 19.828], [-22.128, 13.7, 19.828], [-15.147, 10.892, 19.828], [-9.458, 12.764, 19.828], [-19.284, 14.636, 19.828], [-17.216, 12.764, 19.828], [-13.078, 9.019, 19.828], [-21.353, 16.509, 19.828], [-14.371, 13.7, 19.828], [-10.234, 9.956, 19.828], [-20.06, 11.828, 19.828], [-14.716, 9.331, 22.142], [-9.028, 11.204, 22.142], [-18.853, 13.076, 22.142], [-16.009, 14.012, 22.142], [-11.872, 10.268, 22.142], [-21.697, 12.14, 22.142], [-13.94, 12.14, 22.142], [-9.803, 8.395, 22.142], [-18.078, 15.885, 22.142], [-16.785, 11.204, 22.142], [-11.096, 13.076, 22.142], [-20.922, 14.949, 22.142]]}, "structure_relaxed_by_DFT": {"cell_angstrom": [[1.551, 5.617, 0.0], [-13.963, 5.617, 0.0], [0.0, 0.0, 27.642]], "elements": ["Ta", "Ta", "Ta", "Ta", "Ta", "C", "C", "C", "C", "C", "Ta", "Ta", "Ta", "Ta", "Ta", "Ta", "Ta", "Ta", "Ta", "Ta", "C", "C", "C", "C", "C", "Ta", "Ta", "Ta", "Ta", "Ta", "Ta", "Ta", "Ta", "Ta", "Ta", "C", "C", "C", "C", "C", "Ta", "Ta", "Ta", "Ta", "Ta", "Ta", "Ta", "Ta", "Ta", "Ta", "C", "C", "C", "C", "C", "Ta", "Ta", "Ta", "Ta", "Ta", "Pt", "Pt", "Pt", "Pt", "Pt", "Pt", "Pt", "Pt", "Pt", "Sn", "Sn", "Sn", "Pt", "Pt", "Pt", "Pt", "Pt", "Pt", "Pt", "Pt", "Pt", "Sn", "Sn", "Sn", "Pt", "Pt", "Pt", "Pt", "Pt", "Pt", "Pt", "Pt", "Pt", "Sn", "Sn", "Sn", "Pt", "Pt", "Pt", "Pt", "Pt", "Pt", "Pt", "Pt", "Pt", "Sn", "Sn", "Sn"], "positions_angstrom": [[-9.308, 6.671, 5.564], [-6.205, 6.671, 5.564], [-3.102, 6.671, 5.564], [-12.411, 6.671, 5.564], [-1.551, 1.054, 5.564], [-10.86, 8.163, 5.5], [-7.757, 8.163, 5.5], [-6.205, 2.546, 5.5], [0.0, 2.546, 5.5], [-3.103, 2.546, 5.5], [-9.308, 9.642, 5.847], [-7.757, 4.025, 5.847], [-4.654, 4.025, 5.847], [-12.411, 9.642, 5.847], [-1.551, 4.025, 5.847], [-10.86, 7.942, 7.819], [-7.757, 7.942, 7.819], [-4.654, 7.942, 7.819], [-0.0, 2.325, 7.819], [-3.103, 2.325, 7.819], [-9.308, 9.474, 7.987], [-7.757, 3.856, 7.987], [-4.654, 3.856, 7.987], [-12.411, 9.474, 7.987], [-1.551, 3.856, 7.987], [-12.411, 5.385, 8.174], [-9.308, 5.385, 8.174], [-6.206, 5.385, 8.174], [0.0, 5.385, 8.174], [-3.103, 5.385, 8.174], [-9.313, 9.26, 10.168], [-7.756, 3.632, 10.157], [-4.666, 3.613, 10.165], [-12.411, 9.269, 10.179], [-1.542, 3.626, 10.174], [-12.407, 5.185, 10.349], [-9.308, 5.175, 10.341], [-6.215, 5.157, 10.363], [0.0, 5.164, 10.375], [-3.112, 5.145, 10.359], [-10.842, 6.709, 10.494], [-7.766, 6.702, 10.488], [-4.664, 6.674, 10.492], [-0.009, 1.098, 10.471], [-1.559, 6.679, 10.489], [-10.868, 10.672, 12.515], [-9.292, 4.99, 12.478], [-6.245, 4.968, 12.555], [0.062, 5.035, 12.624], [-3.109, 4.938, 12.507], [-10.842, 6.521, 12.724], [-7.76, 6.501, 12.72], [-4.665, 6.437, 12.662], [0.047, 0.949, 12.617], [-1.575, 6.409, 12.647], [-9.264, 7.982, 12.946], [-6.184, 7.967, 12.822], [-4.654, 2.28, 12.87], [-12.38, 8.037, 12.837], [-1.592, 2.306, 12.885], [-14.572, 9.27, 14.912], [-9.324, 11.133, 14.8], [-18.447, 14.785, 14.814], [-15.64, 14.363, 14.941], [-11.932, 9.937, 14.843], [-21.646, 12.095, 14.906], [-13.802, 12.064, 15.362], [-9.84, 8.318, 15.421], [-17.373, 17.484, 14.772], [-16.419, 11.441, 15.326], [-11.187, 12.93, 15.511], [-21.131, 14.991, 15.135], [-15.598, 12.725, 17.471], [-11.523, 8.786, 17.507], [-19.633, 16.236, 17.289], [-18.453, 11.544, 17.434], [-12.782, 13.463, 17.543], [-8.473, 9.804, 17.4], [-16.278, 9.809, 17.44], [-10.611, 11.452, 17.522], [-20.456, 13.418, 17.306], [-17.657, 14.401, 17.444], [-13.517, 10.592, 17.543], [-9.255, 6.852, 17.507], [-16.427, 15.584, 19.732], [-12.29, 11.839, 19.732], [-22.116, 13.712, 19.732], [-15.134, 10.903, 19.732], [-9.446, 12.776, 19.732], [-19.272, 14.648, 19.732], [-17.203, 12.776, 19.732], [-13.066, 9.031, 19.732], [-21.34, 16.52, 19.732], [-14.359, 13.712, 19.732], [-10.222, 9.967, 19.732], [-20.047, 11.84, 19.732], [-14.704, 9.343, 22.047], [-9.015, 11.215, 22.047], [-18.841, 13.088, 22.047], [-15.996, 14.024, 22.047], [-11.859, 10.279, 22.047], [-21.685, 12.152, 22.047], [-13.928, 12.152, 22.047], [-9.791, 8.407, 22.047], [-18.065, 15.896, 22.047], [-16.772, 11.215, 22.047], [-11.084, 13.088, 22.047], [-20.909, 14.96, 22.047]]}, "work_of_adhesion_is_capped": "The calculated work to part is larger than the metal's own work of cohesion, so the work of adhesion is the latter. The work to part is the interface's, and a margin of under about 0.1 J/m² doesn't settle which would break first.", "notes_on_the_results": {"warnings": ["The first layer's atoms have moved sideways against one another by 0.7 Å in rms, so that layer has turned or rearranged under the rest of the film, and the results are for that structure. In PET-MAD this placing takes 3.15 J/m² to part, against a median of 3.14 for all 16.", "By PET-MAD's energies of known phases, these two would react, by 0.20 eV an atom. This is their contact before any new phase has grown."]}, "run_times": ["search of a film's placings with PET-MAD (108 atoms): 112 s on 16 vCPUs (AMD EPYC).", "r²SCAN+rVV10 relaxation of a slab, 6 runs (48 to 108 atoms): 35 to 1,118 s each on 16 vCPUs (AMD EPYC, Intel Xeon)."]}